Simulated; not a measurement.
{"formula": "C4H18Cl4CoN8O4", "space_group": "P2_1/c", "property": "magnetic ground state among collinear orders", "method": {"name": "r²SCAN+rVV10", "program": "dft", "known_error": "On insulators without a U in our tests, it told rightly whether a magnet has a net moment or is an antiferromagnet in 124 of 135, missed measured ordered moments by 0.4 μB on average, and gave an order to 9 of 22 that really have none. Its competing phases and elements may have used any of our builds. Put on one zero, their energies agreed within 0.13 meV per atom in nine of ten, but about one magnetic run in fifty ended in another state."}, "notes": ["The moments are spins alone, and a site's is that within a sphere whose radius is about 0.4 of its atom's shortest bond.", "A label such as Cl1 counts that element's sites, in the structure's order.", "Without a U, the gap in r²SCAN+rVV10 of a compound with moments on an open d shell can be several times too narrow."], "caution": "Some of these results are doubtful; see the notes after them.", "values": {"magnetic_order": "antiferromagnetic", "kind_of_order_is_decided_in_this_method": true, "net_moment_μB_per_formula_unit": 0.0, "site_moments_μB": {"Co": [2.54, -2.54], "Cl1": [0.05, -0.05], "Cl2": [0.03, -0.03]}, "list_of_orders": [{"order": "the ground state's order (spins opposed in all of the Co–Co pairs at 6.23 Å and all at 8.10 Å)", "energy_meV_per_magnetic_atom": -1.0}, {"order": "spins opposed in all of the Co–Co pairs at 6.23 Å and half at 8.10 Å", "energy_meV_per_magnetic_atom": -1.0}, {"order": "spins opposed in all of the Co–Co pairs at 6.23 Å and none at 8.10 Å", "energy_meV_per_magnetic_atom": -1.0}, {"order": "spins opposed in none of the Co–Co pairs at 6.23 Å and all at 8.10 Å", "energy_meV_per_magnetic_atom": 0.0}, {"order": "parallel spins", "energy_meV_per_magnetic_atom": 0}]}, "structure": {"cell": {"a": 6.23, "b": 11.231, "c": 11.663, "beta": 108.93}, "sites": [["Co", "2a", 0, 0, 0], ["C", "4e", 0.2227, 0.1262, 0.6507], ["C", "4e", 0.2453, 0.5897, 0.1258], ["O", "4e", 0.2072, 0.132, 0.9687], ["O", "4e", 0.2548, 0.1515, 0.5536], ["N", "4e", 0.2008, 0.2057, 0.7304], ["N", "4e", 0.2037, 0.0087, 0.683], ["N", "4e", 0.2327, 0.6938, 0.1764], ["N", "4e", 0.2924, 0.5817, 0.0236], ["H", "4e", 0.1447, 0.5062, 0.2537], ["H", "4e", 0.1835, 0.1801, 0.8108], ["H", "4e", 0.2081, 0.2058, 0.2131], ["H", "4e", 0.2272, 0.6961, 0.2626], ["H", "4e", 0.2123, 0.2132, 1.0045], ["H", "4e", 0.2615, 0.7298, 0.6375], ["H", "4e", 0.2891, 0.5006, 0.9852], ["H", "4e", 0.3198, 0.6574, 0.9831], ["H", "4e", 0.3664, 0.1071, 0.9963], ["Cl", "4e", 0.2214, 0.5037, 0.7139], ["Cl", "4e", 0.2723, 0.6374, 0.4545]], "relaxed_in": "r²SCAN+rVV10", "starting_structure": "a measured one from the Crystallography Open Database"}, "ground_state": {"method": "r²SCAN+rVV10", "program": "dft", "energy_above_hull_meV_per_atom": 44}, "notes_on_the_results": {"notes": ["By their coarse meshes of k-points, the list's energies can be several meV off.", "Spins are opposed in all of the Co–Co pairs at 6.23 Å and in all at 8.10 Å. The spins form alternating (1 0 −2) layers, 4.9 Å apart. With its spins parallel, the net moment is 3.00 μB per formula unit, which counts the spin outside the spheres too.", "This is the lowest state found from seven collinear starts. The list's distances and energies, per Co, are from rougher runs with fewer k-points, on the structure relaxed from parallel spins. With the full k-points, and relaxed only where that promised a gain, this state lies 1.0 meV per Co below parallel spins. Relaxing this order promised next to no gain, so its structure is the one to which the parallel start relaxed. The list leaves out further states, from 0.0 up."]}}